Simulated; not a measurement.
{"formula": "CaRh2In", "space_group": "Fm-3m", "property": "Bader charges", "method": {"name": "r²SCAN, with Bader's analysis of the density", "program": "our DFT code", "known_error": "In our tests on over 100 crystals, our DFT code's and VASP's mean charges of an element differed by 0.01 e in the median, and by about 0.3 e at most, in perchlorates, where our DFT code's match a calculation with all the electrons."}, "notes": ["A Bader charge is not an oxidation state: in a salt it's usually smaller, and in an alloy it also counts how the atoms share the space.", "Our own script averages the atoms' charges, and gives any maximum of the density on a bond between two like atoms of a non-metal or metalloid to those atoms.", "Electrons between the atoms, as in an electride, count as an atom's unless the density has a maximum there."], "structure": {"cell": {"a": 6.558}, "sites": [["Ca", "4a", 0, 0, 0], ["Rh", "8c", 0.25, 0.25, 0.25], ["In", "4b", 0.5, 0.5, 0.5]], "relaxed_in": "r²SCAN", "starting_structure": "a calculated one from the Alexandria database"}, "values": {"mean_charges_e": {"Ca": 1.27, "Rh": -0.84, "In": 0.41}, "mean_basin_volumes_Å3": {"Ca": 11.3, "Rh": 20.9, "In": 17.4}}, "ground_state": {"method": "r²SCAN", "program": "our DFT code", "energy_above_hull_meV_per_atom": 59, "magnetic_order": "none"}, "run_times": {"this_property": ["Our DFT code, r²SCAN single point with Bader charges (4 atoms, 14×14×14 k-mesh): 9 s on 4 vCPUs (AMD EPYC)."]}}